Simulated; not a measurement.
{"formula": "Li4SrP2", "space_group": "R-3m", "property": "point defect", "of": {"defect": "O on P's site"}, "method": {"name": "HSE06 supercell at one k-point, with the atoms held where r²SCAN left them after a search in PBEsol, and corrected for its size", "program": "VASP 6.6.1, with our DFT code for the band gap and the permittivities, and pydefect 0.10.1 for the correction"}, "notes": ["Charges from +1 to −1 were calculated, in a supercell of 49 atoms whose images lie 10.2 Å apart. There, at one mean-value k-point, away from Γ, VASP relaxed twelve defect structures with PBEsol, and then, with r²SCAN, the best at each charge that the defect held. A relaxation stops, often at its first step in the second functional, once it is predicted to gain under 4 meV more in the first or 8 meV in the second, and that gain is counted. One that runs out of steps may have up to 50 meV left. The size correction (after Kumagai and Oba) uses a static permittivity of 13.2 to 17.6 by axis.", "Only the nearest neighbours are listed, so longer bonds may be left out.", "The remaining notes are on the crystal's structure and ground state.", "The gap in r²SCAN is typically 20 to 30% too narrow, by our tests."], "caution": "Some of these results are doubtful; see the notes after them.", "values": {"host_band_gap_eV": 1.65, "stable_charges": [1, 0, -1], "transition_levels": [{"charges": "+1/0", "above_valence_band_eV": 1.62, "below_conduction_band_eV": 0.03, "kind": "shallow donor"}, {"charges": "0/-1", "above_valence_band_eV": 1.65, "below_conduction_band_eV": 0.0}]}, "structure": {"cell": {"a": 4.284, "c": 23.526}, "sites": [["Li", "6c", 0, 0, 0.1377], ["Li", "6c", 0, 0, 0.4298], ["Sr", "3a", 0, 0, 0], ["P", "6c", 0, 0, 0.2458]], "relaxed_in": "r²SCAN", "starting_structure": "a calculated one from the Materials Project"}, "ground_state": {"method": "r²SCAN", "program": "our DFT code", "energy_above_hull_meV_per_atom": 0, "magnetic_order": "none"}, "notes_on_the_results": {"notes": ["VASP then ran HSE06 on four of the defect's structures and on the perfect cell, with the atoms held. Those are the states that were stable in r²SCAN or might become so, and the hybrid hasn't tested any other charge. The valence-band top is the perfect cell's highest level, moved by r²SCAN's step from its k-point to the true top, and the gap of 1.7 eV is HSE06's by our DFT code.", "As the Fermi level rises through the gap, the defect's charge goes from +1 to 0, then −1. (+1/0) is shallow: no deeper state of its electron was found, and a hydrogen-like model with a calculated band mass of 0.45 free-electron masses binds it by roughly 0.029 eV. (0/−1) lies 1.65 eV above the valence-band top and 0.00 eV below the conduction-band bottom.", "Counting from the valence-band top, the study from r²SCAN's energies, in the same gap, has (+1/0) shallow, about 0.029 eV from the conduction-band bottom by a hydrogen-like model.", "At a charge of +1, it has 7 Li at 1.92 to 2.93 Å, where P had 7 Li at 2.48 to 2.74 Å and 3 Sr at 3.22 Å (of which 3 Sr are now 3.63 to 3.70 Å away), and lies 0.4 Å off the site. At a charge of −1, it has 3 Li at 1.97 to 2.32 Å and 3 Sr at 2.45 to 2.61 Å, where P had 7 Li at 2.48 to 2.74 Å and 3 Sr at 3.22 Å (of which 5 Li are now 3.12 to 4.19 Å away), and lies 1.5 Å off the site, and one Li atom has moved 1.1 Å towards the defect's site.", "A shallow level's depth isn't the hybrid's own, since the model takes its mass and permittivity from the study in r²SCAN. The level (0/−1) lies so near the conduction-band bottom that the charge −1 may not be stable."], "on_the_method": {"known_error": "Twenty donors' levels were 0.13 eV from measured ones on average, but the eight deeper than 0.1 eV were 0.3 off and the worst 1.2."}}, "run_times": {"this_property": ["Our DFT code, r²SCAN single point (7 atoms, 81 k-points): 5 s on 4 vCPUs (AMD EPYC).", "Our DFT code, HSE06 single point with band energies (7 atoms, 196 k-points, bands at 1 k-point): 28 s on 16 vCPUs (Intel Xeon).", "Our DFT code, r²SCAN single point with band energies (7 atoms, 196 k-points, bands at 4 k-points): 3 s on 4 vCPUs (AMD EPYC).", "Our DFT code, r²SCAN DFPT Γ-point phonons, permittivity and Born charges with their ground state (7 atoms, 196 k-points, further k-points of its own for the field's response): 18 s on 16 vCPUs (AMD EPYC).", "pydefect, finite-size charge corrections, 13 runs: 2 to 4 s each on 4 vCPUs (Intel Xeon), summing to 34 s.", "Its runs, timed or not, include those on the perfect crystal, and the semilocal search for the defect's structures."]}}